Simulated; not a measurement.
{"formula": "La4GeCBi", "space_group": "Cmcm", "property": "Bader charges", "method": {"name": "r²SCAN, with Bader's analysis of the density", "program": "our DFT code", "known_error": "In our tests on over 100 crystals, our DFT code's and VASP's mean charges of an element differed by 0.01 e in the median, and by about 0.3 e at most, in perchlorates, where our DFT code's match a calculation with all the electrons."}, "notes": ["Sites are numbered by element in the order of the structure's list, and are given only where an element's atoms differ by 0.05 e or more.", "A Bader charge is not an oxidation state: in a salt it's usually smaller, and in an alloy it also counts how the atoms share the space.", "Our own script averages the atoms' charges, and gives any maximum of the density on a bond between two like atoms of a non-metal or metalloid to those atoms.", "Electrons between the atoms, as in an electride, count as an atom's unless the density has a maximum there.", "The values leave out spin–orbit coupling."], "caution": "The crystal's structure or ground state is in some doubt; see the notes after the results.", "values": {"mean_charges_e": {"La": 1.43, "Ge": -2.03, "C": -1.94, "Bi": -1.76}, "charges_of_unlike_sites_e": {"La1": 1.4, "La2": 1.5, "La3": 1.41}, "mean_basin_volumes_Å3": {"La": 25.7, "Ge": 44.6, "C": 17.7, "Bi": 48.9}}, "structure": {"cell": {"a": 7.1, "b": 16.947, "c": 7.114}, "sites": [["La", "4c", 0, 0.0686, 0.25], ["La", "4c", 0, 0.4122, 0.25], ["La", "8d", 0.25, 0.25, 0], ["Ge", "4c", 0, 0.8857, 0.25], ["C", "4c", 0, 0.272, 0.25], ["Bi", "4c", 0, 0.6092, 0.25]], "relaxed_in": "r²SCAN", "starting_structure": "a calculated one from the Alexandria database"}, "ground_state": {"method": "r²SCAN", "program": "our DFT code", "energy_above_hull_meV_per_atom": 89, "magnetic_order": "ferromagnetic", "kind_of_order_is_decided_in_this_method": false}, "notes_on_the_results": {"notes": ["The remaining notes are on the crystal's structure and ground state.", "The magnetic order is undecided, since a rougher run with opposed spins, which are slight within the atomic spheres, ended near or below parallel spins and wasn't followed up. DFT often gives a metal weak moments that the real one lacks, so this one's may not be real."]}, "run_times": {"this_property": ["Our DFT code, r²SCAN single point with Bader charges (14 atoms, 200 k-points, spin-polarised): 2.1 min on 16 vCPUs (Intel Xeon)."]}}